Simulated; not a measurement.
{"formula": "Ca3SiO5", "space_group": "R3m", "property": "surface energy and band edges", "of": {"face": "(0 1 -1 2)", "terminations": ["O, with 3 O at 0.29 Å and Ca at 0.64 Å beneath it as cut", "O, with O at 0.29 Å and 2 Ca at 1.35 Å beneath it as cut"]}, "method": {"name": "r²SCAN on a slab", "program": "dft"}, "notes": ["The cut parts a slightly buckled plane of atoms, and a face that ends in the whole plane can have very different values.", "The cut breaks 21.1 Ca–O (2.31 to 2.49 Å) bonds per nm², for the two new faces together.", "The slab's two sides differ, so its energy and stress are their means, and any pair of numbers is in the order of the terminations.", "The slab is bare and stoichiometric. A learned potential (PET-OMat) chose its cut.", "The remaining notes are on the crystal's structure and ground state.", "The gap in r²SCAN is typically 20 to 30% too narrow, by our tests."], "caution": "Some of these results are doubtful; see the notes after them.", "structure": {"cell": {"a": 7.119, "c": 25.142}, "sites": [["Ca", "9b", 0.1504, 0.8496, 0], ["Ca", "9b", 0.1663, 0.8337, 0.7769], ["Ca", "9b", 0.1829, 0.8171, 0.5547], ["Si", "3a", 0, 0, 0.2239], ["Si", "3a", 0, 0, 0.4379], ["Si", "3a", 0, 0, 0.6587], ["O", "3a", 0, 0, 0.059], ["O", "3a", 0, 0, 0.1595], ["O", "3a", 0, 0, 0.3721], ["O", "3a", 0, 0, 0.5928], ["O", "3a", 0, 0, 0.8294], ["O", "3a", 0, 0, 0.945], ["O", "9b", 0.1239, 0.8761, 0.6816], ["O", "9b", 0.125, 0.875, 0.4599], ["O", "9b", 0.208, 0.792, 0.9109]], "relaxed_in": "r²SCAN", "starting_structure": "a calculated one from the Materials Project", "slab": {"atoms": 81, "thickness_A": 16.6, "surface_cell": {"a": 7.12, "b": 9.33, "gamma": 90.0}}}, "values": {"mean_surface_energy_J_per_m2": null, "ionisation_energy_eV": null, "electron_affinity_eV": null}, "ground_state": {"method": "r²SCAN", "program": "dft", "energy_above_hull_meV_per_atom": 52, "magnetic_order": "none"}, "notes_on_the_results": {"notes": ["As cut, the slab has an electric field inside, from a polar cut or from charge that passes between its sides, and it wasn't relaxed. Another termination of this face needn't have one. Such a field tilts a slab's levels, and makes its energy depend on its thickness. So its figures are unreliable, and none is given as a value.", "The remaining notes are on the crystal's structure and ground state.", "Another structure of this formula, one from the Materials Project in space group P-1, lies 36 meV per atom below the crystal."], "on_the_method": {"known_error": "None applies, since it gives no value."}}, "run_times": {"this_property": ["The learned potential PET-OMat, first guess at the structure, which DFT may not use (27 atoms): 10 s on 4 vCPUs (AMD EPYC).", "The learned potential PET-OMat, screening and relaxations of candidate slabs, 4 runs (at most 128 atoms): from 4.5 min (1 face) to 13 min (12 faces) on 16 vCPUs, summing to 28 min.", "r²SCAN single point, 18 runs: from 11 s (54 atoms, 18 k-points) to 11 min (162 atoms, 6 k-points, cell with vacuum) on 16 vCPUs, summing to 75 min.", "r²SCAN single point, 3 runs: from 17 s (27 atoms, 36 k-points) to 56 s (27 atoms, 45 k-points) on 4 vCPUs, summing to 1.8 min.", "r²SCAN single point, 4 runs (cell with vacuum): from 10 min (135 atoms, 40 k-points) to 28 min (162 atoms, 40 k-points) on 32 vCPUs (AMD EPYC), summing to 76 min.", "r²SCAN relaxation in a fixed cell, 4 runs (cell with vacuum): from 94 s (54 atoms, 6 k-points, 5 steps) to 1.8 h (162 atoms, 4 k-points, 38 steps) on 16 vCPUs, summing to 2.2 h.", "r²SCAN single point with band energies, 2 runs (bands at 14 k-points, cell with vacuum): 2.4 min (81 atoms, 9 k-points) and 44 min (162 atoms, 6 k-points) on 16 vCPUs (AMD EPYC).", "r²SCAN single point with band energies, 2 runs (27 atoms, bands at 1 k-point): 14 s (16 k-points) and 17 s (25 k-points) on 4 vCPUs (Intel Xeon).", "HSE06 single point, 2 runs: 40 s (27 atoms, 16 k-points) and 32 min (54 atoms, 4 k-points, cell with vacuum) on 16 vCPUs.", "Together these used 124 vCPU-hours.", "These runs were for 6 cuts of its faces together."]}}